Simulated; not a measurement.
{"formula": "CoPd5Pt6", "space_group": "Immm", "property": "Bader charges", "method": {"name": "r²SCAN, with Bader's analysis of the density", "program": "our DFT code", "known_error": "In our tests on over 100 crystals, our DFT code's and VASP's mean charges of an element differed by 0.01 e in the median, and by about 0.3 e at most, in perchlorates, where our DFT code's match a calculation with all the electrons."}, "notes": ["Sites are numbered by element in the order of the structure's list, and are given only where an element's atoms differ by 0.05 e or more.", "A Bader charge is not an oxidation state: in a salt it's usually smaller, and in an alloy it also counts how the atoms share the space.", "Our own script averages the atoms' charges, and gives any maximum of the density on a bond between two like atoms of a non-metal or metalloid to those atoms.", "Electrons between the atoms, as in an electride, count as an atom's unless the density has a maximum there.", "The values leave out spin–orbit coupling.", "The remaining notes are on the crystal's structure and ground state.", "r²SCAN puts the magnetic metals Cr, Fe and Co too low in energy beside many of their compounds, so one that has been made can seem unstable, most of all where that element is among its competing phases.", "r²SCAN can give a metal moments that are too large, or that the real one lacks, and can choose the wrong order."], "values": {"mean_charges_e": {"Co": 0.76, "Pd": 0.1, "Pt": -0.21}, "charges_of_unlike_sites_e": {"Pd1": 0.12, "Pd2": 0.12, "Pd3": 0.07}, "mean_basin_volumes_Å3": {"Co": 10.0, "Pd": 14.0, "Pt": 16.4}}, "structure": {"cell": {"a": 3.877, "b": 7.868, "c": 11.69}, "sites": [["Co", "2a", 0, 0, 0], ["Pd", "2d", 0.5, 0, 0.5], ["Pd", "4i", 0, 0, 0.3354], ["Pd", "4j", 0.5, 0, 0.1636], ["Pt", "4h", 0, 0.2577, 0.5], ["Pt", "8l", 0, 0.2467, 0.1652]], "relaxed_in": "r²SCAN", "starting_structure": "a calculated one from the Alexandria database"}, "ground_state": {"method": "r²SCAN", "program": "our DFT code", "energy_above_hull_meV_per_atom": 9, "magnetic_order": "ferromagnetic"}, "run_times": {"this_property": ["Our DFT code, r²SCAN single point with Bader charges (12 atoms, 540 k-points, spin-polarised): 1.8 min on 16 vCPUs (Intel Xeon)."]}}